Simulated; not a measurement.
{"formula": "Ag(BF4)3", "space_group": "R3c", "property": "electric field gradients and quadrupole couplings", "method": {"name": "r²SCAN", "program": "dft", "known_error": "In our tests on 74 crystals, none a known magnet or with a U, 83 quadrupole couplings lay typically 10% from the measured ones, but small ones can be far off, and in four salts with nearly degenerate d orbitals Fe's Mössbauer splittings were mostly 1.6 to 3 times too large."}, "notes": ["The gradients are for atoms at rest. Vzz is the tensor's principal value of largest size. A coupling is the size of eQVzz/h, for the isotope's tabulated quadrupole moment Q (Stone, IAEA, INDC(NDS)-0833, 2021). A site's number counts its element's sites in the structure's order.", "The gradients are those of the magnetic state, whose order, uneven filling of the orbitals or slight distortion can give a site a gradient or an asymmetry that the structure's symmetry forbids. Where it makes a site's atoms differ, the largest is given. An NQR line leaves out the hyperfine field of that order, which would split it.", "The remaining notes are on the crystal's structure and ground state.", "r²SCAN can choose the wrong magnetic order, or give one to a crystal that really has none."], "caution": "Some of these results are doubtful; see the notes after them.", "structure": {"cell": {"a": 7.968, "c": 23.137}, "sites": [["Ag", "6a", 0, 0, 0], ["B", "18b", 0.006, 0.2843, 0.1119], ["F", "18b", 0.0612, 0.2268, 0.4415], ["F", "18b", 0.0677, 0.5181, 0.4451], ["F", "18b", 0.0707, 0.2364, 0.0586], ["F", "18b", 0.0846, 0.2443, 0.1577]], "relaxed_in": "r²SCAN", "starting_structure": "a calculated one from the Alexandria database"}, "values": {"sites": {"Ag": {"Vzz_1e21_V_per_m2": 3.03, "asymmetry": 0.0}, "B": {"Vzz_1e21_V_per_m2": -1.3, "asymmetry": 0.7, "Vzz_axis": "at 28° to its shortest bond (to F)", "isotope": "11B", "quadrupole_coupling_size_MHz": 1.28, "highest_NQR_line_MHz": 0.688}, "F1": {"Vzz_1e21_V_per_m2": 15.1, "asymmetry": 0.91}, "F2": {"Vzz_1e21_V_per_m2": 14.1, "asymmetry": 0.28}, "F3": {"Vzz_1e21_V_per_m2": 17.2, "asymmetry": 0.45}, "F4": {"Vzz_1e21_V_per_m2": 13.8, "asymmetry": 0.16}}}, "ground_state": {"method": "r²SCAN", "program": "dft", "energy_above_hull_meV_per_atom": 55, "magnetic_order": "ferromagnetic"}, "notes_on_the_results": {"notes": ["By Löwdin's projections, B's p orbital along the axis of Vzz holds 0.52 electrons, and the two across it 0.49 each on average. These counts move charge from anions to cations, so they compare only between sites with like neighbours, and to about 0.03 electron. In our tests an imbalance of under 0.2 electron followed the gradient poorly.", "Where the asymmetry is near 1, Vzz's sign and axis say little.", "The remaining notes are on the crystal's structure and ground state.", "Without a U, the gap in r²SCAN of a compound with moments on an open d shell can be several times too narrow."]}, "run_times": {"this_property": ["r²SCAN single point with electric field gradients (32 atoms, 128 k-points, spin-polarised): 42 s on 16 vCPUs (AMD EPYC).", "r²SCAN single point (32 atoms, 128 k-points, spin-polarised): 49 s on 16 vCPUs (AMD EPYC).", "Together these used 24 vCPU-minutes."]}}